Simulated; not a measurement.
{"title": "First ligand exchange, on AlN(10-10), with one NH₂ on each top Al and one H on each top N: AlCl₃ monomer binds at N–H and loses Cl as HCl", "sort": "first ligand exchange", "process": "Steps of this sort occur in a precursor's half-cycle of atomic layer deposition. These molecules and this surface are one of many combinations that were calculated for comparison, and need not be a working process.", "equation": "N–H* + AlCl₃ → N–AlCl₂* + HCl", "notation": "A star marks what is bound to the surface. AlCl₃ arrives as a monomer. Such compounds can form dimers or chains, and the energies leave out what it takes to part those.", "surface": "AlN(10-10), with one NH₂ on each top Al and one H on each top N", "molecules": ["AlCl₃, aluminium trichloride", "HCl, hydrogen chloride"], "series": [{"series": "on several surfaces: AlCl₃ monomer binds at X–H and loses Cl as HCl", "what_changes": "the surface", "here": "AlN(10-10), with one NH₂ on each top Al and one H on each top N"}, {"series": "on AlN(10-10), with one NH₂ on each top Al and one H on each top N: MCl₃ binds at N–H and loses Cl as HCl", "what_changes": "the central atom M", "here": "Al (monomer)"}, {"series": "on AlN(10-10), with one NH₂ on each top Al and one H on each top N: AlL₃ binds at N–H and loses L as HL", "what_changes": "the ligand L", "here": "Cl (monomer)"}, {"series": "on AlN(10-10), with one NH₂ on each top Al and one H on each top N: AlCl₃ monomer loses one Cl after another, the first as it arrives from the gas", "what_changes": "the number of ligands already lost", "here": 0}], "method": {"slab": "The slab was cut from the bulk crystal, with 4 bilayers and the same ending on its back. That and the lowest 2 bilayers are held. The best arrangements from annealing with the learned potential PET-MAD-S were at most 0.01 eV lower in DFT. The cell has r²SCAN+rVV10's own lattice constants. For this record DFT relaxed all but the 72 held atoms of the slab's 144 (Al₄₈N₆₀H₃₆), in a periodic cell of 10.56 by 9.95 Å at 118° (0.93 nm²) that is 30 Å high.", "dft": "Plane-wave PAW DFT in our DFT code, with a cutoff of 510 eV (around which the plane waves fade out), the Γ point alone, Gaussian smearing of 0.01 eV and a dipole correction. Each gas is one molecule in a box, at the same cutoff. Structures were converged on r²SCAN+rVV10's own forces, to 0.03 eV/Å unless a doubt says otherwise, by our optimiser, in which a learned potential only chooses the next point. Each energy is then a single point with a search for lower electronic states, magnetic ones included. The values in HSE06-D3(BJ), rev-vdW-DF2, RPBE and ωB97M-V are such single points on r²SCAN+rVV10's structures, and not those methods' own minima or saddles. RPBE has no dispersion term, so can put a state that dispersion binds, as it does a large adsorbed molecule, far too high.", "search": "Paths were searched with the potential PET-MAD (PET-MAD-S 1.6, learned from r²SCAN without spin), with D3(BJ) added. From 30 choices of reacting atoms it relaxed 204 poses with the bonds half made, tried to climb from 37 of them to saddles, and drove the bonds from 20 other starts, and found 36 paths, repeats included. The choices were of these sorts: at an NH₂ bonded to one Al, with that group's own hydrogen; at an NH₂ bonded to one Al, with the proton brought to an NH₂ bonded to one Al; at an NH bonded to three Al, with that group's own hydrogen; at an NH bonded to three Al, with the proton brought to an NH₂ bonded to one Al; at an NH₂ bonded to one Al, with the proton of a neighbour, an NH bonded to three Al; at an NH₂ bonded to one Al, with the proton of a neighbour, an NH₂ bonded to one Al; at an NH bonded to three Al, with the proton of a neighbour, an NH₂ bonded to one Al; at an NH bonded to three Al, with the proton of a neighbour, an NH bonded to three Al; and 4 more. A second learned potential made 174 further searches for saddles and relaxed 200 poses of the adsorbed gas. 6 of the lowest paths were then tried in DFT. The record gives one that runs downhill from the gas if there is one, and otherwise the lowest, preferring those without side reactions. Each saddle has a negative curvature in DFT, and was followed down on both sides. A lower path, or another reaction altogether, may exist. Any barrier between the gas and the path's start wasn't searched for in DFT. For the product, DFT also began from a like step's form, with this step's elements put in and relaxed on a learned potential.", "zero_point_terms": "They are harmonic, from the vibrations of 12 atoms at and around the reacting bonds, with all the others held. Each is for r²SCAN+rVV10's own states, and needn't suit a method whose value is between others.", "warnings": "The optimiser's points go through the program's interface for dynamics, which can warn of a trajectory's energy whenever the search jumps to an unrelated structure. A real change of electronic state at a given structure shows against its single point, and is then listed as a doubt."}, "known_errors": ["This sort of step missed our check against measurements. Against 4 measured apparent activation energies, of silanes with silica's OH and of water with Al–CH₃, with zero-point terms added, r²SCAN+rVV10 was off by 0.27 eV on average (31% of their mean size), and too low in 2. On the same structures the error was 0.26 eV (30%) in HSE06-D3(BJ), 0.28 eV (33%) in rev-vdW-DF2, 0.48 eV (56%) in RPBE. Of 5 differences over 0.3 eV between those cases, r²SCAN+rVV10 had the right sign in 3, and was off by 0.45 eV (55%) on average. One reference was measured in supercritical CO₂, and one is our slope through two measured rates. No barrier of a metal precursor, or on a nitride, was checked. As a rough test of energies, one molecule's ligand exchanges in r²SCAN+rVV10 released this share of a whole cycle's measured heat, which includes the film's condensation: 72% for Al₂O₃.", "In 97 random steps of this kind, searched with one potential, a second search with twice the tries found a path more than 0.1 eV lower, or one with no barrier, in 16, where barriers averaged 0.9 eV. Three slower ones hadn't ended, and neither search can find a mechanism that wasn't among its routes.", "On our structures, mostly of non-metals, VASP's single points repeated 133 of r²SCAN+rVV10's barriers to 0.008 eV on average (1% of their mean size), and 159 reaction energies to 0.012 eV (1%). A finer k-mesh moved such values by under 0.01 eV on average (under 1%), and by 0.17 eV at most.", "Energies are electronic ones, extrapolated to no smearing, with no zero-point, thermal or entropy terms and no spin–orbit coupling. They hold for this slab and coverage, and the slab's size wasn't varied for this case."], "doubts": ["Some of these results are doubtful; see the notes after them."], "reacting_bonds": {"site_and_mechanism": "at an NH₂ bonded to one Al, with the proton brought to an NH₂ bonded to one Al", "bonds_to_form": ["Al145–N103"], "bonds_to_break": ["N103–H105", "Al145–Cl147"], "pairs_that_the_search_drew_together": ["H105–Cl147", "H105–N109"]}, "outcome": "Two saddles were found on the path. The path's largest rise is from the adsorbed complex to the products apart.", "values": [{"quantity": "barrier", "definition": "The energy of saddle 2 less that of the adsorbed complex. It's the path's largest rise from a minimum to a later saddle. The path itself starts 0.14 eV above the latter, and no barrier between those two was calculated.", "eV": {"r²SCAN+rVV10": 0.71, "HSE06-D3(BJ)": 0.71, "rev-vdW-DF2": 0.63, "RPBE": 0.46, "ωB97M-V": 0.79}, "agreement": "The slab's 4 methods with dispersion span 0.16 eV, or 23% of r²SCAN+rVV10's value.", "zero_point_term_to_add_eV": {"r²SCAN+rVV10": -0.08}}, {"quantity": "saddle's energy from the gas", "definition": "The energy of saddle 2 less that of the reactants apart. It's negative where the saddle lies below the gas's level.", "eV": {"r²SCAN+rVV10": -1.76, "HSE06-D3(BJ)": -1.97, "rev-vdW-DF2": -1.54, "RPBE": -0.39, "ωB97M-V": -1.71}, "agreement": "The slab's 4 methods with dispersion agree on the sign, and span 0.43 eV, or 24% of r²SCAN+rVV10's value. RPBE, without dispersion, has the same sign as r²SCAN+rVV10.", "zero_point_term_to_add_eV": {"r²SCAN+rVV10": 0.05}}, {"quantity": "reverse barrier", "definition": "The energy of saddle 2 less that of the path's end. It's the largest such rise on the way back from the path's end.", "eV": {"r²SCAN+rVV10": 0.48, "HSE06-D3(BJ)": 0.49, "rev-vdW-DF2": 0.47, "RPBE": 0.53, "ωB97M-V": 0.45}, "agreement": "The slab's 4 methods with dispersion span 0.04 eV, or 8% of r²SCAN+rVV10's value.", "zero_point_term_to_add_eV": {"r²SCAN+rVV10": 0.0}}, {"quantity": "largest rise", "definition": "Each method's own largest rise from one state to a later one, between the reactants and the products, among the states that it calculated. In r²SCAN+rVV10 it's from the adsorbed complex to the products apart.", "eV": {"r²SCAN+rVV10": 1.47, "HSE06-D3(BJ)": 1.49, "rev-vdW-DF2": 1.29, "RPBE": 0.57, "ωB97M-V": 1.44}, "agreement": "The slab's 4 methods with dispersion span 0.20 eV, or 14% of r²SCAN+rVV10's value.", "zero_point_term_to_add_eV": {"r²SCAN+rVV10": -0.26}}, {"quantity": "adsorption energy", "definition": "The energy of the adsorbed complex less that of the reactants apart. It's negative where the gas binds, before it reacts. Only places near the reacting sites were searched.", "eV": {"r²SCAN+rVV10": -2.47, "HSE06-D3(BJ)": -2.68, "rev-vdW-DF2": -2.17, "RPBE": -0.85, "ωB97M-V": -2.5}, "agreement": "The slab's 4 methods with dispersion agree on the sign, and span 0.51 eV, or 21% of r²SCAN+rVV10's value. RPBE, without dispersion, has the same sign as r²SCAN+rVV10.", "zero_point_term_to_add_eV": {"r²SCAN+rVV10": 0.14}}, {"quantity": "reaction energy", "definition": "The energy of the products apart less that of the reactants apart. It's negative where the step releases energy. The surface after was relaxed from this path's end, and may not be in its lowest form.", "eV": {"r²SCAN+rVV10": -1.01, "HSE06-D3(BJ)": -1.19, "rev-vdW-DF2": -0.87, "RPBE": -0.35, "ωB97M-V": -1.06}, "agreement": "The slab's 4 methods with dispersion agree on the sign, and span 0.32 eV, or 32% of r²SCAN+rVV10's value. RPBE, without dispersion, has the same sign as r²SCAN+rVV10.", "zero_point_term_to_add_eV": {"r²SCAN+rVV10": -0.12}}, {"quantity": "reaction energy to the lowest product found", "definition": "The same equation's energy, to the lowest product found, which DFT relaxed from a form that this or a like step had reached. This case's series take this value. In it N94 is bonded to Al75, Al77, Al88 and Al145; N103 is bonded to H105, H104, Al87 and Al145; N106 is bonded to H107, H108, Al88 and Al145; Al145 is bonded to N94, N103, N106, Cl147 and Cl148.", "eV": {"r²SCAN+rVV10": -1.67, "HSE06-D3(BJ)": -1.93, "rev-vdW-DF2": -1.49, "RPBE": -0.57, "ωB97M-V": -1.73}, "agreement": "The slab's 4 methods with dispersion agree on the sign, and span 0.44 eV, or 26% of r²SCAN+rVV10's value. RPBE, without dispersion, has the same sign as r²SCAN+rVV10."}, {"quantity": "reaction energy before anything leaves", "definition": "The energy of the path's end less that of the reactants apart. At the path's end the acid is a salt, with its proton on N109, 1.9 Å from the halide.", "eV": {"r²SCAN+rVV10": -2.24, "HSE06-D3(BJ)": -2.47, "rev-vdW-DF2": -2.01, "RPBE": -0.92, "ωB97M-V": -2.16}, "agreement": "The slab's 4 methods with dispersion agree on the sign, and span 0.46 eV, or 21% of r²SCAN+rVV10's value. RPBE, without dispersion, has the same sign as r²SCAN+rVV10.", "zero_point_term_to_add_eV": {"r²SCAN+rVV10": 0.06}}, {"quantity": "desorption energy of what leaves", "definition": "The energy of the products apart less that of the path's end. It includes the surface's relaxation afterwards, and no barrier to it was searched for. At the path's end the acid is a salt, with its proton on N109, 1.9 Å from the halide.", "eV": {"HSE06-D3(BJ)": 1.27, "rev-vdW-DF2": 1.13, "RPBE": 0.57, "ωB97M-V": 1.11}, "zero_point_term_to_add_eV": {"r²SCAN+rVV10": -0.18}}], "rate_constants": {"about": "log₁₀ of rates in s⁻¹ over one saddle at one site, by harmonic transition-state theory. Each takes its method's energies, and r²SCAN+rVV10's quantum vibrations of the atoms that the zero-point terms cover, with those under 50 cm⁻¹ raised to that. The spread is that of the methods with dispersion. It isn't the whole error, since tunnelling, other paths, anharmonic motion and the other atoms' entropy are left out. None is given where a barrier is too low for the theory, or from a molecule that the method binds by under 3kT. They haven't been checked against measurements, and aren't rates of growth or etching.", "tables": [{"of": "From the adsorbed complex over saddle 2. The molecule can desorb instead, so this doesn't rank gases by how readily they react. The products lie above this saddle, so the whole step can be far slower.", "rates": [{"celsius": 100, "log10_per_second": {"r²SCAN+rVV10": 4.2, "HSE06-D3(BJ)": 4.3, "rev-vdW-DF2": 5.4, "RPBE": 7.6, "ωB97M-V": 3.2}, "spread_in_decades": 2.2}, {"celsius": 200, "log10_per_second": {"r²SCAN+rVV10": 6.0, "HSE06-D3(BJ)": 6.1, "rev-vdW-DF2": 7.0, "RPBE": 8.7, "ωB97M-V": 5.3}, "spread_in_decades": 1.7}, {"celsius": 300, "log10_per_second": {"r²SCAN+rVV10": 7.2, "HSE06-D3(BJ)": 7.3, "rev-vdW-DF2": 8.0, "RPBE": 9.5, "ωB97M-V": 6.6}, "spread_in_decades": 1.4}, {"celsius": 400, "log10_per_second": {"r²SCAN+rVV10": 8.1, "HSE06-D3(BJ)": 8.2, "rev-vdW-DF2": 8.8, "RPBE": 10.0, "ωB97M-V": 7.6}, "spread_in_decades": 1.2}]}, {"of": "Backwards from the path's end over saddle 2. The molecule can desorb instead, so this doesn't rank gases by how readily they react.", "rates": [{"celsius": 100, "log10_per_second": {"r²SCAN+rVV10": 5.6, "HSE06-D3(BJ)": 5.4, "rev-vdW-DF2": 5.7, "RPBE": 4.8, "ωB97M-V": 6.0}, "spread_in_decades": 0.6}, {"celsius": 200, "log10_per_second": {"r²SCAN+rVV10": 7.0, "HSE06-D3(BJ)": 6.8, "rev-vdW-DF2": 7.1, "RPBE": 6.4, "ωB97M-V": 7.3}, "spread_in_decades": 0.5}, {"celsius": 300, "log10_per_second": {"r²SCAN+rVV10": 7.9, "HSE06-D3(BJ)": 7.7, "rev-vdW-DF2": 7.9, "RPBE": 7.4, "ωB97M-V": 8.1}, "spread_in_decades": 0.4}, {"celsius": 400, "log10_per_second": {"r²SCAN+rVV10": 8.5, "HSE06-D3(BJ)": 8.4, "rev-vdW-DF2": 8.5, "RPBE": 8.0, "ωB97M-V": 8.7}, "spread_in_decades": 0.3}]}]}, "notes": ["Where two minima follow each other on the path, the saddle between them wasn't located. They can differ in conformation or in bonding."], "states": {"about": "All of these are r²SCAN+rVV10's, unless a key names another method. An atom's number is its place in the cell, and a bonded neighbour is any atom within about 1.3 times the sum of the covalent radii, which at a saddle can be a mere contact. Energies count from the surface before the step, with any arriving gas far away. An imaginary wavenumber is from DFT's curvature along a direction that the optimiser's model gave, so its size is a lower limit. Stiff vibrations are the harmonic ones above 1300 cm⁻¹, of the atoms around the reacting bonds alone. A slab's gap and edges are those of the whole thin slab at its k-points, surface states and underside included, so they aren't the material's own. Where a molecule has no bound empty level, its LUMO is a state of its box. The dipole is the whole cell's, and is positive where its positive end is on top.", "in_order": [{"state": "the surface before the step", "is": "a minimum", "lengths_Å": {"N103–H105": 1.01, "H105–N109": 3.62}, "stiff_vibrations_per_cm": [1570, 1587, 3472, 3483, 3580, 3585], "bonded_neighbours_Å": {"N103": "H105 1.01, H104 1.01, Al87 1.83", "H105": "N103 1.01", "N109": "H111 1.01, H110 1.01, Al89 1.83"}, "bader_charges_e": {"N103": -1.55, "H105": 0.35, "N109": -1.55}, "gap_eV": {"r²SCAN+rVV10": 4.15, "HSE06-D3(BJ)": 4.92}, "band_edges_from_the_vacuum_eV": {"r²SCAN+rVV10": {"highest_filled": -5.27, "lowest_empty": -1.12}, "HSE06-D3(BJ)": {"highest_filled": -5.92, "lowest_empty": -1.0}}, "dipole_e_Å": 0.0}, {"state": "the arriving gas", "is": "a molecule of AlCl₃", "lengths_Å": {"Al145–Cl147": 2.07}, "bonded_neighbours_Å": {"Al145": "Cl147 2.07, Cl148 2.07, Cl146 2.07", "Cl147": "Al145 2.07"}, "bader_charges_e": {"Al145": 2.44, "Cl147": -0.81}, "homo_lumo_gap_eV": {"r²SCAN+rVV10": 6.51, "HSE06-D3(BJ)": 7.14}}, {"state": "the adsorbed complex", "is": "a minimum off the path, the lowest that was found with the gas whole, which may lie at another site", "energy_eV": -2.47, "lengths_Å": {"Al145–Cl147": 2.32, "Al145–N109": 1.96, "Al145–N103": 1.96}, "stiff_vibrations_per_cm": [1568, 1577, 3414, 3415, 3478, 3487], "bonded_neighbours_Å": {"N103": "H105 1.02, H104 1.02, Al87 1.92, Al145 1.96", "N109": "H110 1.02, H111 1.02, Al89 1.92, Al145 1.96", "Al145": "N109 1.96, N103 1.96, Cl148 2.13, Cl146 2.30, Cl147 2.32", "Cl147": "Al145 2.32"}, "bader_charges_e": {"N103": -1.62, "N109": -1.63, "Al145": 2.5, "Cl147": -0.82, "sum over the atoms from the gas": 0.03}, "gap_eV": {"r²SCAN+rVV10": 3.56, "HSE06-D3(BJ)": 4.32}, "dipole_e_Å": -1.11, "other_bonds_since_the_reactants": "N109–Al145 formed"}, {"state": "the path's start", "is": "a minimum", "energy_eV": -2.34, "lengths_Å": {"Al145–N103": 1.93, "N103–H105": 1.03, "Al145–Cl147": 2.14, "H105–Cl147": 3.35, "H105–N109": 2.2}}, {"state": "saddle 1", "is": "a saddle", "energy_eV": -1.86, "lengths_Å": {"Al145–N103": 1.88, "N103–H105": 1.3, "Al145–Cl147": 2.15, "H105–Cl147": 2.99, "H105–N109": 1.32}, "angles_deg": {"H105–N103–Al145": 101, "Cl147–Al145–N103": 106}, "imaginary_wavenumber_per_cm": 946, "stiff_vibrations_per_cm": [1494, 1603, 1649, 3461, 3467, 3547], "bonded_neighbours_Å": {"N103": "H104 1.02, H105 1.30, Al87 1.87, Al145 1.88", "H105": "N103 1.30, N109 1.32", "N109": "H110 1.01, H111 1.02, H105 1.32, Al89 1.88", "Al145": "N103 1.88, Cl146 2.12, Cl147 2.15, Cl148 2.16", "Cl147": "Al145 2.15"}, "bader_charges_e": {"N103": -1.82, "H105": 0.49, "N109": -1.45, "Al145": 2.48, "Cl147": -0.84}, "gap_eV": {"r²SCAN+rVV10": 3.65, "HSE06-D3(BJ)": 4.41}, "dipole_e_Å": -1.02}, {"state": "intermediate 1", "is": "a minimum", "energy_eV": -2.18, "lengths_Å": {"Al145–N103": 1.82, "N103–H105": 2.82, "Al145–Cl147": 2.19, "H105–Cl147": 3.57, "H105–N109": 1.01}}, {"state": "intermediate 2", "is": "a minimum", "energy_eV": -1.8, "lengths_Å": {"Al145–N103": 1.85, "N103–H105": 3.02, "Al145–Cl147": 2.41, "H105–Cl147": 2.19, "H105–N109": 1.04}, "other_bonds_since_the_reactants": "N97–Al145 formed"}, {"state": "saddle 2", "is": "a saddle", "energy_eV": -1.76, "lengths_Å": {"Al145–N103": 1.83, "N103–H105": 3.05, "Al145–Cl147": 2.8, "H105–Cl147": 2.06, "H105–N109": 1.05}, "angles_deg": {"H105–N103–Al145": 101, "Cl147–Al145–N103": 80}, "imaginary_wavenumber_per_cm": 85, "stiff_vibrations_per_cm": [1396, 1628, 1662, 2674, 2817, 3516, 3520], "bonded_neighbours_Å": {"N103": "H104 1.02, Al87 1.80, Al145 1.83", "H105": "N109 1.05", "N109": "H110 1.02, H105 1.05, H111 1.06, Al89 1.93", "Al145": "N103 1.83, N97 2.05, Cl146 2.13, Cl148 2.22, Cl147 2.80", "Cl147": "Al145 2.80"}, "bader_charges_e": {"N103": -1.94, "H105": 0.48, "N109": -1.44, "Al145": 2.48, "Cl147": -0.8}, "gap_eV": {"r²SCAN+rVV10": 3.38, "HSE06-D3(BJ)": 4.06}, "dipole_e_Å": -1.24, "other_bonds_since_the_reactants": "N97–Al145 formed"}, {"state": "the path's end", "is": "a minimum", "energy_eV": -2.24, "lengths_Å": {"Al145–N103": 1.82, "N103–H105": 3.19, "Al145–Cl147": 4.55, "H105–Cl147": 1.92, "H105–N109": 1.07}, "stiff_vibrations_per_cm": [1378, 1571, 1653, 2647, 3072, 3414, 3490], "bonded_neighbours_Å": {"N103": "H104 1.02, Al87 1.80, Al145 1.82", "H105": "N109 1.07", "N109": "H110 1.02, H111 1.04, H105 1.07, Al89 1.93", "Al145": "N103 1.82, N97 1.94, Cl146 2.13, Cl148 2.17", "Cl147": "none"}, "bader_charges_e": {"N103": -1.97, "H105": 0.48, "N109": -1.43, "Al145": 2.49, "Cl147": -0.75}, "gap_eV": {"r²SCAN+rVV10": 3.37, "HSE06-D3(BJ)": 4.11}, "dipole_e_Å": -1.29, "other_bonds_since_the_reactants": "N97–Al145 formed"}, {"state": "the surface after the step", "is": "a minimum", "lengths_Å": {"Al145–N103": 1.8}, "stiff_vibrations_per_cm": [1560, 3465, 3544, 3590], "bonded_neighbours_Å": {"N103": "H104 1.01, Al145 1.80, Al87 1.80", "N109": "H110 1.01, H111 1.02, Al89 1.82", "Al145": "N103 1.80, N97 1.94, Cl146 2.14, Cl148 2.16"}, "bader_charges_e": {"N103": -1.98, "N109": -1.57, "Al145": 2.49}, "gap_eV": {"r²SCAN+rVV10": 3.85, "HSE06-D3(BJ)": 4.62}, "band_edges_from_the_vacuum_eV": {"r²SCAN+rVV10": {"highest_filled": -6.56, "lowest_empty": -2.71}, "HSE06-D3(BJ)": {"highest_filled": -7.23, "lowest_empty": -2.61}}, "dipole_e_Å": -0.83, "other_bonds_since_the_reactants": "N97–Al145 formed"}, {"state": "the leaving gas", "is": "a molecule of HCl", "lengths_Å": {"H105–Cl147": 1.28}, "stiff_vibrations_per_cm": [2974], "bonded_neighbours_Å": {"H105": "Cl147 1.28", "Cl147": "H105 1.28"}, "bader_charges_e": {"H105": 0.29, "Cl147": -0.29}, "homo_lumo_gap_eV": {"r²SCAN+rVV10": 7.77, "HSE06-D3(BJ)": 8.29}}]}, "structures": {"about": "Positions in Å of the reacting groups and the atoms that hold them, with the vacuum along +z. The slab is periodic in its plane, so two bonded atoms may be printed a cell apart. The minima and saddles are r²SCAN+rVV10's.", "the path's start": "Al87 0.59 8.78 17.50; Al89 3.36 10.20 17.55; N97 -1.76 6.71 19.25; N103 0.82 8.33 19.35; H104 0.35 7.42 19.49; H105 1.84 8.22 19.49; N109 3.58 9.54 19.25; H110 4.52 9.36 19.58; H111 3.12 10.05 20.01; Al145 0.31 9.26 20.96; Cl146 0.92 7.99 22.52; Cl147 1.26 11.18 20.94; Cl148 -1.80 9.62 20.86", "saddle 1": "Al87 0.60 8.78 17.55; Al89 3.35 10.23 17.52; N97 -1.80 6.65 19.23; N103 0.97 8.52 19.36; H104 1.13 7.56 19.65; H105 2.16 9.03 19.42; N109 3.32 9.66 19.31; H110 4.08 9.10 19.69; H111 3.25 10.45 19.96; Al145 0.19 9.27 20.91; Cl146 0.58 7.83 22.42; Cl147 1.10 11.19 21.18; Cl148 -1.94 9.64 20.73", "saddle 2": "Al87 0.61 8.73 17.53; Al89 3.32 10.23 17.49; N97 -1.84 7.01 19.37; N103 0.80 8.01 19.17; H104 1.60 8.40 19.67; H105 2.66 10.32 19.90; N109 3.52 9.99 19.39; H110 3.73 9.08 19.80; H111 4.34 10.62 19.62; Al145 -0.55 8.24 20.38; Cl146 -0.23 7.16 22.18; Cl147 0.80 10.67 20.70; Cl148 -2.27 9.62 20.65", "the path's end": "Al87 0.58 8.76 17.57; Al89 3.34 10.21 17.46; N97 -1.91 6.84 19.33; N103 0.77 8.29 19.30; H104 1.22 9.05 19.82; H105 3.06 10.43 19.88; N109 3.66 9.76 19.30; H110 3.40 8.83 19.64; H111 4.64 9.99 19.54; Al145 -0.61 7.81 20.39; Cl146 -0.09 6.42 21.91; Cl147 1.76 11.69 20.53; Cl148 -1.86 9.47 20.99"}, "notes_on_the_results": {"doubts": ["This path's product lies 0.7 eV above the lowest that was found in r²SCAN+rVV10, so the rise to it is this path's alone, and the step's may be far lower."]}, "run_times": ["search for the step's paths with the learned potential PET-MAD and D3(BJ) (148 atoms): 7,189 s on 16 vCPUs (AMD EPYC).", "first guesses at the step's saddles with the learned potential PET-MAD and D3(BJ) (148 atoms): 669 s on 16 vCPUs (AMD EPYC).", "searches for saddles and their ends with a learned potential, and not DFT, 3 runs (148 atoms): 31 to 631 s each on one shared H100.", "turning groups about their bonds, with no energies: 3 s on 4 vCPUs (AMD EPYC).", "relaxations with a learned potential, and not DFT, 2 runs (146 to 148 atoms): 26 to 38 s each on one shared H100.", "checks of the proposed structures with the learned potential PET-MAD and D3(BJ), 2 runs (148 atoms): 25 to 231 s each on 8 vCPUs (AMD EPYC, Intel Xeon).", "r²SCAN+rVV10 relaxation in our DFT code, with the learned potential PET-MAD choosing the steps, 10 runs (144 to 148 atoms): 28 to 69 s each on 16 vCPUs (AMD EPYC, AMD EPYC 9755).", "r²SCAN+rVV10 single point in our DFT code, with a search for lower electronic states, 16 runs (144 to 148 atoms): 32 to 98 s each on 16 vCPUs (AMD EPYC, AMD EPYC 9755, Intel Xeon).", "r²SCAN+rVV10 relaxation of a molecule in our DFT code, with the learned potential PET-MAD choosing the steps, 2 runs (2 to 4 atoms): 15 to 19 s each on 8 vCPUs (AMD EPYC).", "r²SCAN+rVV10 single point of a molecule in our DFT code, with a search for lower electronic states, 2 runs (2 to 4 atoms): 19 s each on 8 vCPUs (AMD EPYC, Intel Xeon).", "r²SCAN+rVV10 search for saddles and their ends in our DFT code, with the learned potential PET-MAD choosing the steps (148 atoms): 1,712 s on 16 vCPUs (AMD EPYC).", "search for the lowest product with the learned potential PET-MAD and D3(BJ) (148 atoms): 744 s on 16 vCPUs (AMD EPYC).", "relaxations with the learned potential PET-MAD and D3(BJ) (146 atoms): 129 s on 16 vCPUs (AMD EPYC).", "rev-vdW-DF2 single point in our DFT code, with a search for lower electronic states, 2 runs (144 to 146 atoms): 37 to 61 s each on 16 vCPUs (AMD EPYC, AMD EPYC 9755).", "RPBE single point in our DFT code, with a search for lower electronic states, 2 runs (144 to 146 atoms): 17 to 24 s each on 16 vCPUs (AMD EPYC, Intel Xeon 6975P-C).", "HSE06-D3(BJ) single point in our DFT code, with a search for lower electronic states (146 atoms): 12 s on one H100.", "ωB97M-V single point in our DFT code, with a search for lower electronic states (146 atoms): 22 s on one H100.", "rev-vdW-DF2 single point of a molecule in our DFT code, with a search for lower electronic states, 2 runs (2 to 4 atoms): 9 to 13 s each on 8 vCPUs (AMD EPYC).", "RPBE single point of a molecule in our DFT code, with a search for lower electronic states, 2 runs (2 to 4 atoms): 5 to 10 s each on 8 vCPUs (AMD EPYC).", "HSE06-D3(BJ) single point of a molecule in our DFT code, with a search for lower electronic states, 2 runs (2 to 4 atoms): 9 to 14 s each on 8 vCPUs (AMD EPYC).", "ωB97M-V single point of a molecule in our DFT code, with a search for lower electronic states, 2 runs (2 to 4 atoms): 24 to 30 s each on 8 vCPUs (AMD EPYC).", "HSE06-D3(BJ) single point in our DFT code, with a search for lower electronic states (144 atoms): 16 s on one H200.", "ωB97M-V single point in our DFT code, with a search for lower electronic states (144 atoms): 23 s on one H200.", "rev-vdW-DF2 single points on 5 structures in our DFT code, with a search for lower electronic states (148 atoms): 144 s on 16 vCPUs (AMD EPYC).", "RPBE single points on 5 structures in our DFT code, with a search for lower electronic states (148 atoms): 95 s on 16 vCPUs (AMD EPYC).", "HSE06-D3(BJ) single points on 5 structures in our DFT code, with a search for lower electronic states (148 atoms): 56 s on one H200.", "ωB97M-V single points on 5 structures in our DFT code, with a search for lower electronic states (148 atoms): 117 s on one H200.", "r²SCAN+rVV10 force constants by finite differences in our DFT code, 6 runs (144 to 148 atoms): 197 to 343 s each on 16 vCPUs (AMD EPYC).", "r²SCAN+rVV10 force constants by finite differences in our DFT code, 2 runs (2 to 4 atoms): 21 to 55 s each on 8 vCPUs (AMD EPYC)."]}